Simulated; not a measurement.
{"formula": "BaCeAg2Cl8", "space_group": "P-1", "property": "spin–orbit splittings at the band edges", "method": {"name": "r²SCAN with spin–orbit coupling", "program": "dft", "known_error": "In our tests on 11 semiconductors with no atom heavier than tellurium, r²SCAN's split-off energies were typically 5% under the measured ones (in Carrier and Wei, arXiv:cond-mat/0403409), while its gaps are usually too narrow, and its spin splittings have had only one test against measurement (Sakano et al., arXiv:1205.3005)."}, "notes": ["The bands, and so the gap, were made self-consistent with spin–orbit coupling, with no atom moved.", "The crystal has an inversion, which with time reversal keeps every level twofold, so no band's spins are split.", "Coordinates of k are in the reciprocal axes of the conventional cell.", "The remaining notes are on the crystal's structure and ground state.", "r²SCAN+rVV10 puts Cu's and Ag's filled d levels too high, so such a compound's gap is typically 1 to 2 eV too narrow, and can close."], "caution": "The crystal's structure or ground state is in some doubt; see the notes after the results.", "structure": {"cell": {"a": 4.847, "b": 6.902, "c": 9.797, "alpha": 83.8, "beta": 88.99, "gamma": 76.77}, "sites": [["Ag", "2i", 0.3976, 0.4475, 0.2073], ["Ba", "1a", 0, 0, 0], ["Ce", "1b", 0, 0, 0.5], ["Cl", "2i", 0.0588, 0.7435, 0.7436], ["Cl", "2i", 0.066, 0.7577, 0.2979], ["Cl", "2i", 0.4377, 0.2316, 0.4738], ["Cl", "2i", 0.4059, 0.2822, 0.9723]], "relaxed_in": "r²SCAN+rVV10", "starting_structure": "a calculated one from the Alexandria database"}, "values": {"r²SCAN_gap_without_the_coupling_eV": 0.41, "r²SCAN_gap_with_the_coupling_eV": 0.31, "valence_top_at": "zone-boundary point k = (0.5, 0, 0)", "conduction_bottom_at": "zone-boundary point k = (0.5, 0.5, 0.5)", "valence_spin_splitting_meV": 0, "valence_spin_splitting_coefficient_α_eV_Å": 0, "conduction_spin_splitting_meV": 0, "conduction_spin_splitting_coefficient_α_eV_Å": 0}, "ground_state": {"method": "r²SCAN+rVV10", "program": "dft", "energy_above_hull_meV_per_atom": 70, "magnetic_order": "none"}, "notes_on_the_results": {"notes": ["Without the coupling, the conduction edge at the zone-boundary point k = (0.5, 0.5, 0) has three levels within 127 meV. With it, the second pair of levels there lies 87 meV higher than the first, and the third 250 meV higher. The closest fit to one threefold level has a split-off energy of 184 meV, with the reverse of the coupling's sign in p orbitals. That doesn't count as a value, since they may be unrelated f levels of Ce.", "Without the coupling, the valence edge isn't a threefold level that lies clear of the other bands, so it gets no split-off energy.", "The remaining notes are on the crystal's structure and ground state.", "The crystal's relaxation moved far from the starting structure."]}, "run_times": {"this_property": ["r²SCAN single point (12 atoms, 30 k-points): 11 s on 4 vCPUs (Intel Xeon).", "r²SCAN single point (12 atoms, 140 k-points): 18 s on 16 vCPUs (Intel Xeon).", "r²SCAN single point with band energies, 3 runs (12 atoms, 80 k-points): from 18 s (bands at 30 k-points) to 21 s (bands at 240 k-points) on 16 vCPUs (Intel Xeon), summing to 59 s.", "r²SCAN+SOC single point with band energies (12 atoms, 60 k-points, with a search for the band edges over many further k-points): 27 s on 16 vCPUs (Intel Xeon).", "Together these used 28 vCPU-minutes."]}}